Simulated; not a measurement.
{"formula": "Ni6OF11", "space_group": "Cm", "property": "spontaneous polarisation and its reversal", "method": {"name": "r²SCAN+U (U = 2.4 eV on Ni), with a search for a non-polar structure from which the Berry phase could be followed, at 0 K", "program": "The DFT code, with our own scripts for that search", "known_error": "The error of these figures isn't known, since our tests against measurement counted no such run."}, "notes": ["The search went on to far references, which take a large shear, or a shift of over 1.2 Å for some atom or 0.56 Å as a root mean square.", "Of six far references that were found, DFT was given only the two that a learned potential, PET-OMat, chose after relaxing each itself. No value here is the potential's.", "References were sought only in the cell of the crystal's magnetic order. An antipolar order that needs a larger cell wasn't tried, and could lie far lower, even below the crystal.", "The remaining notes are on the crystal's structure and ground state.", "In our tests on five chlorides and bromides, the gap in r²SCAN with a U was up to 1.5 eV too narrow. We have tested no fluoride, whose gap may be several eV too narrow.", "r²SCAN+U can choose the wrong magnetic order, or give one to a crystal that really has none."], "values": {"spontaneous_polarisation_μC_per_cm2": null, "switching_barrier_upper_bound_meV_per_atom": null, "polar_well_depth_upper_bound_meV_per_atom": null, "ideal_switching_field_upper_bound_MV_per_cm": null}, "structure": {"cell": {"a": 8.975, "b": 6.62, "c": 7.227, "beta": 111.82}, "sites": [["Ni", "2a", 0, 0, 0], ["Ni", "2a", 0.0019, 0, 0.4866], ["Ni", "2a", 0.3234, 0, 0.3275], ["Ni", "2a", 0.3318, 0, 0.8248], ["Ni", "2a", 0.6631, 0, 0.1583], ["Ni", "2a", 0.6675, 0, 0.6576], ["O", "2a", 0.0978, 0, 0.2887], ["F", "2a", 0.2317, 0, 0.0268], ["F", "2a", 0.4349, 0, 0.6249], ["F", "2a", 0.5578, 0, 0.3582], ["F", "2a", 0.7655, 0, 0.9564], ["F", "2a", 0.9021, 0, 0.6958], ["F", "4b", 0.1662, 0.1979, 0.6577], ["F", "4b", 0.3288, 0.3038, 0.3269], ["F", "4b", 0.4981, 0.1974, 0.9911]], "relaxed_in": "r²SCAN+U (U = 2.4 eV on Ni)", "starting_structure": "a calculated one from the Materials Project"}, "ground_state": {"method": "r²SCAN+U", "program": "dft", "energy_above_hull_meV_per_atom": 34, "magnetic_order": "antiferromagnetic"}, "notes_on_the_results": {"notes": ["No polarisation or barrier is given. The reference is a non-polar structure halfway to the reversed crystal, but the electrons' state and its Berry phase couldn't be followed smoothly to it. Each atom is taken straight to a nearby place of its kind in the reversed copy, so routes on which a group turns far, and most on which layers slide, aren't tried.", "Relaxed with its symmetry held, the reference has space group C2/m, and came out 219 meV per atom above the crystal.", "With its own axes and origin, it has a = 9.615 Å, b = 5.974 Å, c = 8.11 Å and beta = 120.22°, with Ni at 4i (0.0813, 0, 0.8354), Ni at 4i (0.2485, 0, 0.5015), Ni at 4i (0.4162, 0, 0.1669), O at 2a (0, 0, 0), F at 2b (0, 0.5, 0), F at 4e (0.25, 0.25, 0), F at 4i (0.1658, 0, 0.6696), F at 4i (0.3244, 0, 0.3262) and F at 8j (0.0834, 0.2528, 0.3375).", "This reference did relax, but we give no depth for the polar well where a calculation on its route failed or is in doubt.", "A far one, in space group C2/m, lies 327 meV per atom above the crystal. It gives no polarisation, since the electrons' state and its Berry phase couldn't be followed smoothly to it."]}, "run_times": {"this_property": ["r²SCAN+U relaxation, 6 runs (36 atoms, spin-polarised): from 16 s (24 k-points, 6 steps) to 55 s (30 k-points, 17 steps) on 16 vCPUs, summing to 3.4 min.", "r²SCAN+U single point, 3 runs (36 atoms, spin-polarised): from 57 s (112 k-points) to 96 s (96 k-points) on 16 vCPUs, summing to 3.7 min.", "r²SCAN+U single point with band energies, 4 runs (36 atoms, spin-polarised): from 29 s (100 k-points, bands at 39 k-points) to 1.7 min (100 k-points, bands at 41 k-points) on 16 vCPUs, summing to 4.3 min.", "r²SCAN+U single point with Berry-phase polarisation, 33 runs (36 atoms, 5×5×5 k-mesh, spin-polarised): 26 s to 4.1 min each on 16 vCPUs, summing to 40 min.", "The learned potential PET-OMat, screening of polarisation-switching paths (36 atoms, 6 paths): 71 s on 4 vCPUs (AMD EPYC).", "Together these used 14 vCPU-hours."]}}